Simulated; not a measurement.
{"formula": "Y2Cu2Ge3", "space_group": "Cmcm", "property": "Bader charges", "method": {"name": "r²SCAN, with Bader's analysis of the density", "program": "our DFT code", "known_error": "In our tests on over 100 crystals, our DFT code's and VASP's mean charges of an element differed by 0.01 e in the median, and by about 0.3 e at most, in perchlorates, where our DFT code's match a calculation with all the electrons."}, "notes": ["Sites are numbered by element in the order of the structure's list, and are given only where an element's atoms differ by 0.05 e or more.", "A Bader charge is not an oxidation state: in a salt it's usually smaller, and in an alloy it also counts how the atoms share the space.", "Our own script averages the atoms' charges, and gives any maximum of the density on a bond between two like atoms of a non-metal or metalloid to those atoms.", "Electrons between the atoms, as in an electride, count as an atom's unless the density has a maximum there."], "structure": {"cell": {"a": 4.23, "b": 17.967, "c": 6.691}, "sites": [["Y", "4c", 0, 0.0516, 0.25], ["Y", "4c", 0, 0.8423, 0.25], ["Cu", "8f", 0, 0.3076, 0.5615], ["Ge", "4c", 0, 0.2223, 0.25], ["Ge", "8f", 0, 0.4351, 0.0618]], "relaxed_in": "r²SCAN", "starting_structure": "a calculated one from the Alexandria database"}, "values": {"mean_charges_e": {"Y": 1.63, "Cu": -0.21, "Ge": -0.95}, "charges_of_unlike_sites_e": {"Ge1": -0.78, "Ge2": -1.04}, "mean_basin_volumes_Å3": {"Y": 15.6, "Cu": 14.5, "Ge": 22.3}}, "ground_state": {"method": "r²SCAN", "program": "our DFT code", "energy_above_hull_meV_per_atom": 12, "magnetic_order": "none"}, "run_times": {"this_property": ["Our DFT code, r²SCAN single point with Bader charges (14 atoms, 360 k-points): 15 s on 16 vCPUs (AMD EPYC)."]}}